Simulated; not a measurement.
{"title": "Further dissociation, on bare Cu(111): first MoCl₅ dissociates at its bond to Cl; then the fragment gives Cl to the face; and in this step the fragment gives Cl to the face", "sort": "further dissociation", "process": "Steps of this sort occur in chemical vapour and atomic layer deposition. These molecules and this surface are one of many combinations that were calculated for comparison, and need not be a working process.", "equation": "MoCl₃* → MoCl₂* + Cl*", "notation": "A star marks what is bound to the surface.", "surface": "bare Cu(111), carrying the product of MoCl₅ → MoCl₄* + Cl*, and then of MoCl₄* → MoCl₃* + Cl*. Its Mo atom is bonded to four Cu of the face's own", "molecules": ["MoCl₅, molybdenum pentachloride"], "series": [{"series": "on several surfaces: first MoCl₅ dissociates at its bond to Cl; then the fragment gives Cl to the face; and in this step the fragment gives Cl to the face", "what_changes": "the surface", "here": "bare Cu(111)"}, {"series": "on bare Cu(111): MoCl₅ loses one Cl after another, the first as it arrives from the gas", "what_changes": "the number of ligands already lost", "here": 2}], "method": {"slab": "The slab was cut from the bulk crystal, with 4 atomic layers. The lowest 2 are held at the bulk's places. The cell has r²SCAN+rVV10's own lattice constants. For this record DFT relaxed all but the 32 held atoms of the slab's 70 (Cu₆₄MoCl₅), in a periodic cell of 10.07 by 10.07 Å at 120° (0.88 nm²) that is 22.5 Å high.", "dft": "Plane-wave PAW DFT in our DFT code, with a cutoff of 510 eV (around which the plane waves fade out), a 4×4 mesh of k-points shifted from Γ by 0.5 and 0.5 of a step, Gaussian smearing of 0.2 eV and a dipole correction. Structures were converged on r²SCAN+rVV10's own forces, to 0.03 eV/Å unless a doubt says otherwise, by our optimiser, in which a learned potential only chooses the next point. Each energy is then a single point with a search for lower electronic states, magnetic ones included. The values in rev-vdW-DF2 and RPBE are such single points on r²SCAN+rVV10's structures, and not those methods' own minima or saddles. RPBE has no dispersion term, so can put a state that dispersion binds, as it does a large adsorbed molecule, far too high.", "search": "Paths were searched with the potential PET-MAD (PET-MAD-S 1.6, learned from r²SCAN without spin), with D3(BJ) added. From 9 choices of reacting atoms it relaxed 205 poses with the bonds half made, tried to climb from 32 of them to saddles, and drove the bonds from 20 other starts, and found 31 paths, repeats included. The choices were of these sorts: towards a Cu atom bonded to one Cl, nine Cu and one Mo; towards a Cu atom bonded to one Cl and nine Cu; towards a Cu atom bonded to nine Cu and one Mo. A second learned potential made 147 further searches for saddles. 7 of the lowest paths were then tried in DFT. The record gives one that runs downhill from the gas if there is one, and otherwise the lowest, preferring those without side reactions. Each saddle has a negative curvature in DFT, and was followed down on both sides. A lower path, or another reaction altogether, may exist.", "zero_point_terms": "They are harmonic, from the vibrations of 8 atoms at and around the reacting bonds, with all the others held. Each is for r²SCAN+rVV10's own states, and needn't suit a method whose value is between others.", "warnings": "The optimiser's points go through the program's interface for dynamics, which can warn of a trajectory's energy whenever the search jumps to an unrelated structure. A real change of electronic state at a given structure shows against its single point, and is then listed as a doubt."}, "known_errors": ["This sort of step hasn't been checked against measurements. Where 17 of our saddles' energies from the gas were set against experiments, mostly for small molecules on silicon and metals, r²SCAN+rVV10 was off by 0.38 eV on average (70% of their mean size), and too low in 16. On the same structures the error was 0.30 eV (55%) in rev-vdW-DF2, 0.28 eV (51%) in RPBE.", "In 97 random steps of this kind, searched with one potential, a second search with twice the tries found a path more than 0.1 eV lower, or one with no barrier, in 16, where barriers averaged 0.9 eV. Three slower ones hadn't ended, and neither search can find a mechanism that wasn't among its routes.", "On our structures, mostly of non-metals, VASP's single points repeated 133 of r²SCAN+rVV10's barriers to 0.008 eV on average (1% of their mean size), and 159 reaction energies to 0.012 eV (1%). A finer k-mesh moved such values by under 0.01 eV on average (under 1%), and by 0.17 eV at most.", "Energies are electronic ones, extrapolated to no smearing, with no zero-point, thermal or entropy terms and no spin–orbit coupling. They hold for this slab and coverage, and the slab's size wasn't varied for this case."], "reacting_bonds": {"site_and_mechanism": "towards a Cu atom bonded to one Cl and nine Cu", "bonds_to_break": ["Mo65–Cl70"]}, "outcome": "One saddle was found on the path.", "values": [{"quantity": "barrier", "definition": "The energy of the saddle less that of the surface before the step.", "eV": {"r²SCAN+rVV10": 0.14, "rev-vdW-DF2": 0.37, "RPBE": 0.38}, "agreement": "The slab's 2 methods with dispersion span 0.23 eV, or 164% of r²SCAN+rVV10's value.", "zero_point_term_to_add_eV": {"r²SCAN+rVV10": 0.0}}, {"quantity": "reaction energy", "definition": "The energy of the path's end less that of the surface before the step. It's negative where the step releases energy. The product is the minimum in which this path ends, and may not be the lowest.", "eV": {"r²SCAN+rVV10": 0.14, "rev-vdW-DF2": 0.36, "RPBE": 0.37}, "agreement": "The slab's 2 methods with dispersion agree on the sign, and span 0.22 eV, or 157% of r²SCAN+rVV10's value. RPBE, without dispersion, has the same sign as r²SCAN+rVV10.", "zero_point_term_to_add_eV": {"r²SCAN+rVV10": 0.0}}, {"quantity": "reaction energy to the lowest product found", "definition": "The same equation's energy, to the lowest product of a separate search over sites and conformers, which a learned potential proposed and DFT relaxed. No path to that product was calculated. This case's series take this value. Its route or site, before it relaxed: towards a Cu atom bonded to nine Cu and one Mo. In it Mo65 is bonded to Cl69, Cl68, Cu50, Cu55, Cu51 and Cu54; Cl70 is bonded to Cu57, Cu53 and Cu56.", "eV": {"r²SCAN+rVV10": 0.03, "rev-vdW-DF2": 0.22, "RPBE": 0.23}, "agreement": "The slab's 2 methods with dispersion agree on the sign, and span 0.19 eV."}], "rate_constants": {"about": "log₁₀ of rates in s⁻¹ over one saddle at one site, by harmonic transition-state theory. Each takes its method's energies, and r²SCAN+rVV10's quantum vibrations of the atoms that the zero-point terms cover, with those under 50 cm⁻¹ raised to that. The spread is that of the methods with dispersion. It isn't the whole error, since tunnelling, other paths, anharmonic motion and the other atoms' entropy are left out. None is given where a barrier is too low for the theory, or from a molecule that the method binds by under 3kT. They haven't been checked against measurements, and aren't rates of growth or etching.", "tables": [{"of": "From the surface before the step over the saddle.", "rates": [{"celsius": 100, "log10_per_second": {"r²SCAN+rVV10": 10.1, "rev-vdW-DF2": 7.0, "RPBE": 6.8}, "spread_in_decades": 3.1}, {"celsius": 200, "log10_per_second": {"r²SCAN+rVV10": 10.5, "rev-vdW-DF2": 8.0, "RPBE": 7.9}, "spread_in_decades": 2.5}, {"celsius": 300, "log10_per_second": {"r²SCAN+rVV10": 10.7, "rev-vdW-DF2": 8.7, "RPBE": 8.6}, "spread_in_decades": 2.0}, {"celsius": 400, "log10_per_second": {"r²SCAN+rVV10": 10.9, "rev-vdW-DF2": 9.2, "RPBE": 9.1}, "spread_in_decades": 1.7}]}]}, "states": {"about": "All of these are r²SCAN+rVV10's, unless a key names another method. An atom's number is its place in the cell, and a bonded neighbour is any atom within about 1.3 times the sum of the covalent radii, which at a saddle can be a mere contact. Energies count from the surface before the step, with any arriving gas far away. An imaginary wavenumber is from DFT's curvature along a direction that the optimiser's model gave, so its size is a lower limit. Atoms' moments are Hirshfeld's. A d band's centre is taken from 10 eV below the Fermi level to 5 eV above. The dipole is the whole cell's, and is positive where its positive end is on top.", "in_order": [{"state": "the surface before the step", "is": "a minimum", "energy_eV": 0.0, "lengths_Å": {"Mo65–Cl70": 2.41}, "bonded_neighbours_Å": {"Mo65": "Cl69 2.33, Cl68 2.36, Cl70 2.41, Cu56 2.39, Cu51 2.94, Cu52 3.01, Cu55 3.06", "Cl70": "Mo65 2.41, Cu57 2.54, Cu53 2.66"}, "bader_charges_e": {"Mo65": 1.24, "Cl70": -0.56}, "moments_muB": {"cell": 2.75, "Mo65": 2.26, "Cl70": 0.08}, "work_function_eV": 5.06, "d_band_centres_from_the_fermi_level_eV": {"Mo65": -0.55}, "dipole_e_Å": -0.04}, {"state": "the path's start", "is": "a minimum", "energy_eV": 0.0, "lengths_Å": {"Mo65–Cl70": 2.39}}, {"state": "the saddle", "is": "a saddle", "energy_eV": 0.14, "lengths_Å": {"Mo65–Cl70": 3.39}, "imaginary_wavenumber_per_cm": 17, "bonded_neighbours_Å": {"Mo65": "Cl69 2.38, Cl68 2.39, Cu51 2.52, Cu56 2.53, Cu52 2.89, Cu55 2.94", "Cl70": "Cu57 2.29, Cu53 2.36"}, "bader_charges_e": {"Mo65": 1.01, "Cl70": -0.56}, "moments_muB": {"cell": 3.61, "Mo65": 3.05, "Cl70": 0.04}, "work_function_eV": 5.11, "dipole_e_Å": -0.07}, {"state": "the path's end", "is": "a minimum", "energy_eV": 0.14, "lengths_Å": {"Mo65–Cl70": 3.65}, "bonded_neighbours_Å": {"Mo65": "Cl69 2.38, Cl68 2.38, Cu51 2.51, Cu56 2.53, Cu52 2.90, Cu55 2.92", "Cl70": "Cu57 2.29, Cu53 2.35, Cu58 2.64"}, "bader_charges_e": {"Mo65": 1.0, "Cl70": -0.55}, "moments_muB": {"cell": 3.57, "Mo65": 3.02, "Cl70": 0.02}, "work_function_eV": 5.1, "dipole_e_Å": -0.07, "other_bonds_since_the_reactants": "Cu58–Cl70 formed"}]}, "structures": {"about": "Positions in Å of the reacting groups and the atoms that hold them, with the vacuum along +z. The slab is periodic in its plane, so two bonded atoms may be printed a cell apart. The minima and saddles are r²SCAN+rVV10's.", "the path's start": "Cu51 2.54 1.45 12.13; Cu52 1.29 3.65 12.25; Cu53 2.50 5.81 12.15; Cu55 5.01 1.44 12.29; Cu56 3.79 3.61 11.90; Cu57 5.01 5.82 12.20; Cu58 3.77 7.97 12.16; Mo65 3.50 3.23 14.25; Cl68 1.20 3.69 14.64; Cl69 5.01 1.54 14.78; Cl70 4.00 5.56 14.49", "the saddle": "Cu51 2.52 1.42 12.05; Cu52 1.27 3.64 12.24; Cu53 2.49 5.83 12.18; Cu55 5.01 1.45 12.29; Cu56 3.78 3.62 12.02; Cu57 5.06 5.83 12.15; Cu58 3.78 7.98 12.18; Mo65 3.09 2.58 14.21; Cl68 1.01 3.68 14.61; Cl69 5.11 1.41 14.69; Cl70 3.85 5.88 14.10", "the path's end": "Cu51 2.51 1.42 12.04; Cu52 1.27 3.64 12.25; Cu53 2.49 5.82 12.18; Cu55 5.01 1.44 12.29; Cu56 3.78 3.62 12.02; Cu57 5.06 5.83 12.15; Cu58 3.78 7.98 12.21; Mo65 3.10 2.54 14.21; Cl68 1.08 3.72 14.64; Cl69 5.12 1.38 14.70; Cl70 3.84 6.11 14.07"}, "run_times": ["search for the lowest product with the learned potential PET-MAD and D3(BJ), 3 runs (70 atoms): 174 to 343 s each on 16 vCPUs (AMD EPYC, Intel Xeon).", "first guesses at the step's saddles with the learned potential PET-MAD and D3(BJ), 3 runs (70 atoms): 155 to 294 s each on 16 vCPUs (AMD EPYC, Intel Xeon).", "relaxations with a learned potential, and not DFT, 3 runs (70 atoms): 18 to 55 s each on one shared H100.", "checks of the proposed structures with the learned potential PET-MAD and D3(BJ), 4 runs (70 atoms): 18 to 71 s each on 8 vCPUs (AMD EPYC, Intel Xeon).", "r²SCAN+rVV10 relaxation in our DFT code, with the learned potential PET-MAD choosing the steps (64 atoms): 60 s on 16 vCPUs (AMD EPYC).", "r²SCAN+rVV10 single point in our DFT code, with a search for lower electronic states (64 atoms): 388 s on 16 vCPUs (AMD EPYC).", "r²SCAN+rVV10 relaxation of a molecule in our DFT code, with the learned potential PET-MAD choosing the steps (6 atoms): 71 s on 8 vCPUs (AMD EPYC).", "r²SCAN+rVV10 single point of a molecule in our DFT code, with a search for lower electronic states (6 atoms): 48 s on 8 vCPUs (AMD EPYC).", "r²SCAN+rVV10 relaxation in our DFT code, with the learned potential PET-MAD choosing the steps, 15 runs (70 atoms): 390 to 3,167 s each on 32 vCPUs (AMD EPYC, Intel Xeon).", "r²SCAN+rVV10 single point in our DFT code, with a search for lower electronic states, 17 runs (70 atoms): 231 to 728 s each on 32 vCPUs (AMD EPYC, AMD EPYC 9755, Intel Xeon).", "search for the step's paths with the learned potential PET-MAD and D3(BJ) (70 atoms): 2,049 s on 16 vCPUs (AMD EPYC).", "searches for saddles and their ends with a learned potential, and not DFT, 3 runs (70 atoms): 7 to 73 s each on one shared H100.", "turning groups about their bonds, with no energies: 3 s on 4 vCPUs (AMD EPYC).", "r²SCAN+rVV10 search for saddles and their ends in our DFT code, with the learned potential PET-MAD choosing the steps (70 atoms): 10,242 s on 32 vCPUs (AMD EPYC).", "rev-vdW-DF2 single point in our DFT code, with a search for lower electronic states, 2 runs (70 atoms): 209 to 264 s each on 32 vCPUs (Intel Xeon).", "RPBE single point in our DFT code, with a search for lower electronic states, 2 runs (70 atoms): 276 to 437 s each on 32 vCPUs (AMD EPYC, AMD EPYC 9755).", "rev-vdW-DF2 single points on 2 structures in our DFT code, with a search for lower electronic states (70 atoms): 469 s on 32 vCPUs (AMD EPYC 9755).", "RPBE single points on 2 structures in our DFT code, with a search for lower electronic states (70 atoms): 500 s on 32 vCPUs (AMD EPYC 9755).", "r²SCAN+rVV10 force constants by finite differences in our DFT code, 3 runs (70 atoms): 3,067 to 3,576 s each on 32 vCPUs (AMD EPYC 9755)."]}